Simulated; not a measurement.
{"formula": "Rb2PdI2Br4", "space_group": "I4/mmm", "property": "band gap", "method": {"name": "HSE06, without phonons or spin–orbit coupling, but for the values that name the coupling", "program": "dft", "known_error": "In our tests on nine compounds of Pd, Pt or Ir without moments, none an oxide, fluoride or chloride, HSE06 missed the measured gap by 0.3 eV on average, either way."}, "notes": ["The change that spin–orbit coupling makes to the gap is from HSE06 made self-consistent with it.", "Coordinates of k are in the reciprocal axes of the conventional cell."], "caution": "The crystal's structure or ground state is in some doubt; see the notes after the results.", "structure": {"cell": {"a": 8.266, "c": 8.796}, "sites": [["Rb", "4d", 0, 0.5, 0.25], ["Pd", "2a", 0, 0, 0], ["I", "4e", 0, 0, 0.3364], ["Br", "8h", 0.2101, 0.2101, 0]], "relaxed_in": "r²SCAN+rVV10", "starting_structure": "a measured one from the Crystallography Open Database"}, "values": {"band_gap_eV": 1.05, "gap_type": "indirect", "valence_top_at": "Γ", "conduction_bottom_at": "zone-boundary point k = (0, 0, 1)", "least_direct_gap_eV": 1.32, "least_direct_gap_at": "zone-boundary point k = (0.5, 0.5, 0)", "band_gap_with_spin_orbit_eV": 0.82, "least_direct_gap_with_spin_orbit_eV": 1.26}, "ground_state": {"method": "r²SCAN+rVV10", "program": "dft", "energy_above_hull_meV_per_atom": 7, "band_gap_eV": 0.49, "band_gap_with_spin_orbit_eV": 0.28, "magnetic_order": "none"}, "notes_on_the_results": {"notes": ["The remaining notes are on the crystal's structure and ground state.", "Its volume ends 6% smaller than in the measured structure from which it began, which is beyond the usual error."]}, "run_times": {"this_property": ["HSE06 single point with band energies (9 atoms, 75 k-points, bands at 4 k-points): 38 s on 16 vCPUs (AMD EPYC).", "HSE06 single point (9 atoms, 16 k-points): 11 s on 16 vCPUs (AMD EPYC).", "HSE06+SOC single point (9 atoms, 16 k-points): 44 s on 16 vCPUs (AMD EPYC).", "Together these used 25 vCPU-minutes."]}}